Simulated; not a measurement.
{"material": "Mg₅Ga₂ on 4H-SiC(000-1)", "family": "contacts to silicon carbide", "design": {"semiconductor": "4H-SiC", "face": "(000-1)", "contact": "Mg5Ga2"}, "name": "Mg₅Ga₂ on 4H-SiC(000-1)", "semiconductor": "4H-SiC", "semiconductor_face": "(000-1)", "contact": "Mg5Ga2", "contact_structure": "relaxed from COD 1522852", "contact_space_group": "Ibam", "spin": "none, so any magnetic order is left out", "terminating_element": null, "segregated_element": null, "method": "Periodic cells of alternating semiconductor and contact, each with two interfaces and its own orientation of the contact, which takes the strain. The learned potential PET-MAD chose each cell's endings and arrangement. Our DFT code then relaxed all but the semiconductor's middle in r²SCAN (PAW, 480 eV). A barrier joins r²SCAN's Fermi level to the bulk's HSE06 band edges through the electrostatic potential in that middle, with spin–orbit coupling in the valence edge. It is the named face's, and the interface energy is the mean of that face's and the opposite one's. The interface energy is against the bulk semiconductor and the strained contact, whose strain energy is the learned potential's, at the chemical potentials given, which are in the middle of any range that is left free, and against the pure element for any added atoms. That with no reservoir has each cell at the potentials that favour it least, of those that the two crystals allow. A relaxation has settled once its forces are under 0.12 eV/Å and the next step promises under 0.03 eV, or once they are under 0.35 eV/Å and two steps have gained under 0.03 eV.", "check_against_measurements": {"summary": "This method failed its comparison with measurements on such contacts. Against 8 published barriers of cleanly laid or reacted contacts on bare 6H-SiC, it was 0.39 eV off (root mean square), and 0.18 eV too high on average. Seven more, on oxygen-covered 3C-SiC, were 0.71 eV too low. Over all 15, the difference between two contacts was 0.51 eV off, which is worse than the 0.41 eV of predicting none, and had the right sign in only 12 of 23 pairs that differ by 0.2 eV or more. Most compounds, and interface energies, are unchecked. The calculated gaps are 0.11 to 0.14 eV under the measured ones in Hara's thesis (Kyoto University). So these values are this method's, and aren't known to be a real contact's.", "properties": {}}, "notes": ["with one cell, the barrier is that of the arrangement found, and another search could give a different one", "on this polar face the barrier is rough, as the potential's slope in the semiconductor's middle is followed in a straight line to the face", "every interface is clean and at 0 K; the search lets the outer 3 to 4 Å of each crystal mix, which for a reactive metal can take up most or all of the contact, as that may be only 11 Å thick", "the search is short and can miss the lowest arrangement, and the barriers have no image lowering or band bending", "the k-mesh is shifted to leave out the zone's centre, so states at a band's very edge aren't sampled; a negative barrier means that the Fermi level lies in the band, and its size is rough", "VASP supplied the band edges' small steps from the k-mesh to the true extrema, and the spin–orbit shift", "the search could add or remove outer atoms, so the element that meets the contact needn't be the one that usually ends this face"], "electron_barrier_eV": 1.07, "hole_barrier_eV": 2.06, "hse06_band_gap_eV": 3.14, "interface_energy_J_per_m2": 1.26, "interface_energy_with_no_reservoir_J_per_m2": 1.35, "values_are": "means over the cells", "cells_without_a_result": 0, "barrier_standard_error_eV": 0.27, "barrier_standard_error_is": "from the 0.27 eV by which such a contact's cells usually scatter", "chemical_potentials_against_the_elements_eV": {"Si": -0.36, "C": -0.36, "Mg": -0.1, "Ga": -0.25}, "cells": [{"contact_face": "(121)", "contact_strains_percent": [4.9, -6.0], "area_angstrom2": 73.7, "formula": "C81Ga12Mg38Si81", "electron_barrier_eV": 1.07, "hole_barrier_eV": 2.06, "interface_energy_J_per_m2": 1.26, "rough_electron_barrier_at_the_opposite_face_eV": 1.14, "k_mesh": [4, 4, 1], "largest_force_eV_per_angstrom": 0.092, "relaxation_settled": true, "thickest_mixed_layer_angstrom": 0.0, "contact_atoms": 50, "contact_atoms_over_3.6_angstrom_from_the_semiconductors": 33, "structure_from_the_learned_potential": {"lattice_angstrom": [[6.152, 5.327, 0.0], [-4.614, 7.991, 0.0], [-0.309, -4.908, 36.247]], "species": ["Ga", "Ga", "Ga", "Ga", "Mg", "Mg", "Mg", "Mg", "Mg", "Mg", "Mg", "Mg", "Mg", "Si", "Si", "Si", "Si", "Si", "Si", "Si", "Si", "Si", "C", "C", "C", "C", "C", "C", "C", "C", "C", "Si", "Si", "Si", "Si", "Si", "Si", "Si", "Si", "Si", "C", "C", "C", "C", "C", "C", "C", "C", "C", "Si", "Si", "Si", "Si", "Si", "Si", "Si", "Si", "Si", "C", "C", "C", "C", "C", "C", "C", "C", "C", "Si", "Si", "Si", "Si", "Si", "Si", "Si", "Si", "Si", "C", "C", "C", "C", "C", "C", "C", "C", "C", "Si", "Si", "Si", "Si", "Si", "Si", "Si", "Si", "Si", "C", "C", "C", "C", "C", "C", "C", "C", "C", "Si", "Si", "Si", "Si", "Si", "Si", "Si", "Si", "Si", "C", "C", "C", "C", "C", "C", "C", "C", "C", "Si", "Si", "Si", "Si", "Si", "Si", "Si", "Si", "Si", "C", "C", "C", "C", "C", "C", "C", "C", "C", "Si", "Si", "Si", "Si", "Si", "Si", "Si", "Si", "Si", "C", "C", "C", "C", "C", "C", "C", "C", "C", "Si", "Si", "Si", "Si", "Si", "Si", "Si", "Si", "Si", "C", "C", "C", "C", "C", "C", "C", "C", "C", "Mg", "Mg", "Mg", "Mg", "Mg", "Mg", "Mg", "Mg", "Mg", "Ga", "Ga", "Ga", "Ga", "Mg", "Mg", "Mg", "Mg", "Mg", "Mg", "Mg", "Mg", "Mg", "Mg", "Ga", "Ga", "Ga", "Ga", "Mg", "Mg", "Mg", "Mg", "Mg", "Mg", "Mg", "Mg", "Mg", "Mg"], "cartesian_positions_angstrom": [[-1.097, 10.659, -14.917], [1.161, 7.222, -14.892], [-0.854, 2.19, -14.844], [-2.987, 6.39, -14.866], [-3.12, 8.948, -13.489], [3.132, 8.857, -13.224], [-0.011, 8.886, -12.814], [1.506, 11.542, -12.718], [-1.542, 6.258, -12.592], [-0.015, 3.532, -12.567], [4.644, 6.23, -12.535], [3.041, 3.557, -12.503], [1.542, 6.209, -12.497], [-1.528, 8.01, -10.448], [-4.598, 7.985, -10.438], [3.075, 10.646, -10.438], [1.547, 8.023, -10.43], [1.526, 2.649, -10.422], [4.592, 8.007, -10.409], [0.017, 10.645, -10.416], [-0.005, 5.33, -10.383], [3.085, 5.334, -10.373], [-3.072, 8.875, -9.79], [1.543, 11.543, -9.768], [3.077, 3.547, -9.775], [-1.539, 6.227, -9.772], [1.54, 6.228, -9.766], [4.625, 6.219, -9.761], [-0.003, 3.553, -9.759], [0.004, 8.883, -9.763], [3.073, 8.889, -9.758], [-3.073, 8.878, -7.882], [1.541, 11.543, -7.872], [-1.54, 6.22, -7.871], [0.001, 8.881, -7.868], [3.078, 3.55, -7.869], [3.075, 8.885, -7.867], [4.619, 6.218, -7.864], [0.0, 3.553, -7.862], [1.538, 6.222, -7.863], [4.615, 4.439, -7.26], [1.541, 4.442, -7.261], [-3.076, 7.106, -7.26], [-1.539, 9.766, -7.26], [-1.537, 4.444, -7.257], [-0.001, 7.105, -7.257], [3.078, 7.106, -7.258], [0.005, 1.776, -7.259], [1.537, 9.77, -7.255], [4.613, 4.441, -5.353], [0.002, 1.777, -5.353], [1.539, 4.442, -5.354], [1.538, 9.77, -5.352], [-3.076, 7.106, -5.354], [-1.539, 9.768, -5.354], [3.076, 7.106, -5.352], [-1.538, 4.443, -5.353], [-0.001, 7.106, -5.352], [1.538, 11.546, -4.726], [-3.076, 8.88, -4.725], [3.075, 3.553, -4.727], [3.076, 8.882, -4.725], [-1.538, 6.217, -4.725], [0.0, 8.881, -4.726], [4.614, 6.217, -4.726], [0.0, 3.554, -4.727], [1.538, 6.217, -4.726], [1.538, 11.543, -2.832], [-3.076, 8.879, -2.832], [3.076, 3.552, -2.832], [3.076, 8.879, -2.832], [-1.538, 6.215, -2.832], [0.0, 8.879, -2.832], [4.614, 6.215, -2.832], [0.0, 3.552, -2.832], [1.538, 6.215, -2.832], [-3.076, 5.327, -2.209], [-1.538, 7.991, -2.209], [0.0, 10.655, -2.209], [-1.538, 2.664, -2.209], [0.0, 5.327, -2.209], [1.538, 7.991, -2.209], [0.0, 0.0, -2.209], [1.538, 2.664, -2.209], [3.076, 5.327, -2.209], [-3.076, 5.327, -0.315], [-1.538, 7.991, -0.315], [0.0, 10.655, -0.315], [-1.538, 2.664, -0.315], [0.0, 5.327, -0.315], [1.538, 7.991, -0.315], [0.0, 0.0, -0.315], [1.538, 2.664, -0.315], [3.076, 5.327, -0.315], [1.538, 11.543, 0.315], [-3.076, 8.879, 0.315], [3.076, 3.552, 0.315], [3.076, 8.879, 0.315], [-1.538, 6.215, 0.315], [0.0, 8.879, 0.315], [4.614, 6.215, 0.315], [0.0, 3.552, 0.315], [1.538, 6.215, 0.315], [1.538, 11.543, 2.203], [-3.076, 8.879, 2.203], [3.076, 3.552, 2.203], [3.076, 8.879, 2.203], [-1.538, 6.215, 2.203], [0.0, 8.879, 2.203], [4.614, 6.215, 2.203], [0.0, 3.552, 2.203], [1.538, 6.215, 2.203], [4.614, 4.44, 2.826], [0.0, 1.776, 2.826], [1.538, 4.44, 2.826], [1.538, 9.767, 2.826], [-3.076, 7.103, 2.826], [-1.538, 9.767, 2.826], [3.076, 7.103, 2.826], [-1.538, 4.44, 2.826], [0.0, 7.103, 2.826], [4.613, 4.439, 4.72], [-0.0, 1.776, 4.72], [1.537, 4.44, 4.722], [1.538, 9.766, 4.718], [-3.074, 7.103, 4.72], [-1.536, 9.768, 4.719], [3.074, 7.102, 4.72], [-1.537, 4.439, 4.72], [0.0, 7.101, 4.721], [1.54, 11.542, 5.354], [-3.075, 8.879, 5.354], [3.076, 3.551, 5.355], [3.075, 8.879, 5.354], [-1.539, 6.213, 5.359], [0.001, 8.877, 5.352], [4.613, 6.214, 5.354], [-0.001, 3.55, 5.356], [1.537, 6.216, 5.359], [-3.075, 8.883, 7.232], [4.603, 6.212, 7.233], [0.005, 8.877, 7.23], [1.542, 11.535, 7.233], [3.073, 8.878, 7.234], [-0.002, 3.551, 7.239], [3.077, 3.55, 7.238], [-1.534, 6.205, 7.243], [1.536, 6.215, 7.246], [-0.001, -0.001, 7.858], [4.606, 7.985, 7.866], [-1.538, 7.989, 7.861], [0.006, 10.649, 7.863], [1.537, 2.662, 7.869], [1.539, 7.998, 7.874], [3.074, 5.323, 7.874], [0.001, 5.322, 7.878], [-3.075, 5.322, 7.883], [6.143, 5.321, 9.724], [-1.524, 7.986, 9.732], [4.602, 7.997, 9.746], [0.018, 10.641, 9.743], [1.543, 2.704, 9.758], [1.545, 8.002, 9.765], [3.037, 5.316, 9.77], [3.078, 10.632, 9.775], [0.027, 5.304, 9.778], [-0.013, 3.54, 10.425], [1.538, 6.233, 10.421], [-3.072, 8.883, 10.428], [3.092, 3.541, 10.412], [4.602, 6.206, 10.439], [1.541, 11.543, 10.436], [0.001, 8.876, 10.446], [-1.529, 6.209, 10.437], [3.079, 8.874, 10.476], [0.006, 1.778, 11.866], [-3.076, 7.124, 11.888], [4.585, 4.421, 11.918], [-1.529, 9.794, 11.944], [0.015, 7.054, 11.936], [3.075, 7.087, 12.046], [-1.524, 4.41, 12.126], [1.494, 9.799, 12.373], [1.585, 4.323, 12.962], [1.442, 6.887, 14.171], [-0.618, 11.069, 14.16], [-2.732, 6.053, 14.196], [-0.519, 2.646, 14.224], [6.025, 5.248, 14.612], [-0.912, 8.256, 14.679], [3.107, 8.839, 14.975], [-0.35, 5.124, 15.382], [3.143, 5.25, 15.723], [1.874, 2.412, 15.841], [0.71, 10.486, 16.512], [-2.906, 6.876, 16.766], [1.148, 7.389, 16.843], [-1.008, 2.432, 16.904], [5.366, 5.03, 17.717], [1.221, 4.366, 17.744], [3.066, 9.324, 17.796], [-1.09, 8.671, 17.808], [-0.866, 5.943, 18.638], [3.14, 6.297, 18.71], [1.036, 1.48, 18.779], [3.573, 3.207, 19.075], [2.398, 11.308, 19.654], [1.157, 8.441, 19.815], [-1.53, 3.264, 20.169], [1.137, 4.883, 20.568], [5.202, 5.427, 20.892], [-1.717, 8.483, 20.99]]}, "structure_relaxed_in_r2scan": {"lattice_angstrom": [[6.152, 5.327, 0.0], [-4.614, 7.991, 0.0], [-0.294, -4.934, 36.285]], "species": ["Ga", "Ga", "Ga", "Ga", "Mg", "Mg", "Mg", "Mg", "Mg", "Mg", "Mg", "Mg", "Mg", "Si", "Si", "Si", "Si", "Si", "Si", "Si", "Si", "Si", "C", "C", "C", "C", "C", "C", "C", "C", "C", "Si", "Si", "Si", "Si", "Si", "Si", "Si", "Si", "Si", "C", "C", "C", "C", "C", "C", "C", "C", "C", "Si", "Si", "Si", "Si", "Si", "Si", "Si", "Si", "Si", "C", "C", "C", "C", "C", "C", "C", "C", "C", "Si", "Si", "Si", "Si", "Si", "Si", "Si", "Si", "Si", "C", "C", "C", "C", "C", "C", "C", "C", "C", "Si", "Si", "Si", "Si", "Si", "Si", "Si", "Si", "Si", "C", "C", "C", "C", "C", "C", "C", "C", "C", "Si", "Si", "Si", "Si", "Si", "Si", "Si", "Si", "Si", "C", "C", "C", "C", "C", "C", "C", "C", "C", "Si", "Si", "Si", "Si", "Si", "Si", "Si", "Si", "Si", "C", "C", "C", "C", "C", "C", "C", "C", "C", "Si", "Si", "Si", "Si", "Si", "Si", "Si", "Si", "Si", "C", "C", "C", "C", "C", "C", "C", "C", "C", "Si", "Si", "Si", "Si", "Si", "Si", "Si", "Si", "Si", "C", "C", "C", "C", "C", "C", "C", "C", "C", "Mg", "Mg", "Mg", "Mg", "Mg", "Mg", "Mg", "Mg", "Mg", "Ga", "Ga", "Ga", "Ga", "Mg", "Mg", "Mg", "Mg", "Mg", "Mg", "Mg", "Mg", "Mg", "Mg", "Ga", "Ga", "Ga", "Ga", "Mg", "Mg", "Mg", "Mg", "Mg", "Mg", "Mg", "Mg", "Mg", "Mg"], "cartesian_positions_angstrom": [[-1.096, 10.653, -14.939], [1.082, 7.178, -14.893], [-0.852, 2.186, -14.888], [-3.016, 6.371, -14.907], [-3.14, 8.964, -13.817], [3.168, 8.855, -13.484], [0.005, 8.879, -12.889], [1.533, 11.525, -12.749], [-1.552, 6.287, -12.647], [-0.011, 3.515, -12.616], [4.67, 6.231, -12.577], [3.058, 3.525, -12.516], [1.555, 6.247, -12.502], [-1.513, 8.002, -10.449], [-4.609, 7.975, -10.425], [3.076, 10.65, -10.439], [1.541, 8.021, -10.426], [1.522, 2.665, -10.406], [4.6, 8.002, -10.415], [0.017, 10.642, -10.395], [-0.007, 5.325, -10.36], [3.081, 5.332, -10.34], [-3.071, 8.874, -9.808], [1.541, 11.538, -9.755], [3.076, 3.546, -9.756], [-1.539, 6.224, -9.762], [1.538, 6.225, -9.751], [4.623, 6.215, -9.752], [-0.006, 3.553, -9.741], [0.004, 8.881, -9.748], [3.076, 8.887, -9.768], [-3.074, 8.877, -7.894], [1.539, 11.54, -7.869], [-1.539, 6.218, -7.871], [0.002, 8.879, -7.867], [3.076, 3.549, -7.86], [3.075, 8.882, -7.879], [4.617, 6.215, -7.862], [-0.002, 3.553, -7.857], [1.538, 6.22, -7.858], [4.614, 4.438, -7.245], [1.539, 4.441, -7.244], [-3.076, 7.106, -7.255], [-1.541, 9.764, -7.252], [-1.54, 4.442, -7.247], [-0.001, 7.104, -7.244], [3.078, 7.106, -7.247], [0.005, 1.774, -7.252], [1.539, 9.766, -7.246], [4.614, 4.439, -5.35], [0.002, 1.775, -5.353], [1.538, 4.44, -5.349], [1.539, 9.767, -5.352], [-3.075, 7.105, -5.355], [-1.54, 9.765, -5.353], [3.077, 7.105, -5.351], [-1.54, 4.441, -5.352], [-0.001, 7.104, -5.35], [1.539, 11.544, -4.723], [-3.076, 8.879, -4.722], [3.076, 3.55, -4.722], [3.076, 8.88, -4.721], [-1.538, 6.216, -4.722], [-0.0, 8.88, -4.723], [4.615, 6.216, -4.723], [-0.0, 3.552, -4.723], [1.538, 6.216, -4.721], [1.538, 11.543, -2.832], [-3.076, 8.879, -2.832], [3.076, 3.552, -2.832], [3.076, 8.879, -2.832], [-1.538, 6.215, -2.832], [0.0, 8.879, -2.832], [4.614, 6.215, -2.832], [0.0, 3.552, -2.832], [1.538, 6.215, -2.832], [-3.076, 5.327, -2.209], [-1.538, 7.991, -2.209], [0.0, 10.655, -2.209], [-1.538, 2.664, -2.209], [0.0, 5.327, -2.209], [1.538, 7.991, -2.209], [0.0, 0.0, -2.209], [1.538, 2.664, -2.209], [3.076, 5.327, -2.209], [-3.076, 5.327, -0.315], [-1.538, 7.991, -0.315], [0.0, 10.655, -0.315], [-1.538, 2.664, -0.315], [0.0, 5.327, -0.315], [1.538, 7.991, -0.315], [0.0, 0.0, -0.315], [1.538, 2.664, -0.315], [3.076, 5.327, -0.315], [1.538, 11.543, 0.315], [-3.076, 8.879, 0.315], [3.076, 3.552, 0.315], [3.076, 8.879, 0.315], [-1.538, 6.215, 0.315], [0.0, 8.879, 0.315], [4.614, 6.215, 0.315], [0.0, 3.552, 0.315], [1.538, 6.215, 0.315], [1.538, 11.543, 2.203], [-3.076, 8.879, 2.203], [3.076, 3.552, 2.203], [3.076, 8.879, 2.203], [-1.538, 6.215, 2.203], [0.0, 8.879, 2.203], [4.614, 6.215, 2.203], [0.0, 3.552, 2.203], [1.538, 6.215, 2.203], [4.614, 4.44, 2.826], [0.0, 1.776, 2.826], [1.538, 4.44, 2.826], [1.538, 9.767, 2.826], [-3.076, 7.103, 2.826], [-1.538, 9.767, 2.826], [3.076, 7.103, 2.826], [-1.538, 4.44, 2.826], [0.0, 7.103, 2.826], [4.614, 4.439, 4.719], [-0.001, 1.777, 4.72], [1.538, 4.44, 4.722], [1.538, 9.768, 4.717], [-3.074, 7.104, 4.72], [-1.538, 9.769, 4.719], [3.074, 7.104, 4.72], [-1.537, 4.44, 4.72], [0.0, 7.102, 4.72], [1.541, 11.544, 5.354], [-3.076, 8.88, 5.353], [3.077, 3.552, 5.355], [3.076, 8.882, 5.35], [-1.538, 6.215, 5.358], [-0.001, 8.879, 5.348], [4.613, 6.214, 5.351], [-0.0, 3.552, 5.354], [1.538, 6.217, 5.357], [-3.076, 8.886, 7.237], [4.603, 6.214, 7.235], [0.004, 8.881, 7.231], [1.544, 11.539, 7.238], [3.072, 8.882, 7.234], [-0.002, 3.553, 7.242], [3.077, 3.553, 7.243], [-1.534, 6.21, 7.248], [1.536, 6.218, 7.248], [-0.002, 0.004, 7.858], [4.603, 7.986, 7.856], [-1.538, 7.994, 7.861], [0.009, 10.651, 7.854], [1.537, 2.665, 7.866], [1.538, 8.004, 7.863], [3.074, 5.328, 7.869], [0.001, 5.326, 7.872], [-3.073, 5.325, 7.88], [6.139, 5.324, 9.734], [-1.525, 7.99, 9.741], [4.598, 7.999, 9.74], [0.016, 10.646, 9.74], [1.54, 2.708, 9.759], [1.541, 8.006, 9.76], [3.034, 5.317, 9.769], [3.076, 10.635, 9.781], [0.024, 5.307, 9.776], [-0.025, 3.54, 10.401], [1.536, 6.242, 10.398], [-3.076, 8.888, 10.431], [3.095, 3.541, 10.388], [4.598, 6.207, 10.437], [1.538, 11.548, 10.431], [-0.003, 8.881, 10.44], [-1.527, 6.211, 10.434], [3.078, 8.876, 10.461], [0.003, 1.806, 11.872], [-3.085, 7.115, 11.895], [4.561, 4.414, 11.925], [-1.529, 9.822, 11.946], [0.032, 7.039, 11.936], [3.056, 7.094, 12.039], [-1.515, 4.395, 12.127], [1.478, 9.784, 12.439], [1.604, 4.302, 13.247], [1.422, 6.908, 14.18], [-0.588, 11.055, 14.177], [-2.724, 6.068, 14.207], [-0.531, 2.655, 14.221], [6.025, 5.282, 14.672], [-0.923, 8.248, 14.717], [3.109, 8.816, 14.959], [-0.396, 5.123, 15.478], [3.168, 5.25, 15.782], [1.888, 2.384, 15.906], [0.724, 10.509, 16.52], [-2.886, 6.892, 16.788], [1.172, 7.401, 16.838], [-1.026, 2.368, 16.892], [5.374, 5.008, 17.768], [1.227, 4.344, 17.77], [3.105, 9.374, 17.749], [-1.083, 8.688, 17.819], [-0.834, 5.989, 18.66], [3.11, 6.265, 18.72], [1.018, 1.496, 18.788], [3.596, 3.183, 19.075], [2.428, 11.313, 19.638], [1.162, 8.447, 19.752], [-1.514, 3.237, 20.087], [1.116, 4.846, 20.568], [5.202, 5.416, 20.838], [-1.736, 8.436, 20.951]]}}], "notes_on_the_results": {"notes": ["the search could add or remove atoms at the chemical potentials given, as if from a reservoir, and the interface energy includes what that gained; had the two crystals been their only source, with pure elements left over, the same cells would give 1.35 J/m², or less if those elements reacted in turn"]}, "run_times": ["structure search with the learned potential PET-MAD (212 atoms): 812 s on 16 vCPUs (Intel Xeon).", "r²SCAN relaxation in our DFT code (212 atoms): 198 s on 16 vCPUs (AMD EPYC).", "r²SCAN single point in our DFT code (212 atoms): 699 s on 16 vCPUs (AMD EPYC)."]}